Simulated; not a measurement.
{"formula": "Pd4Au2Bi3", "space_group": "C2/m", "property": "relaxed structure and formation energy", "method": {"name": "r²SCAN", "program": "dft", "known_error": "On compounds other than oxides and halides in our tests, it missed measured formation enthalpies by 0.06 eV per atom and volumes by 1.6% on average. Its competing phases and elements may have used any of our builds. Put on one zero, their energies agreed within 0.13 meV per atom in nine of ten, but about one magnetic run in fifty ended in another state."}, "notes": ["A learned potential took the relaxation's first steps, and DFT finished it. No distortion of lower symmetry was looked for, except any that an order of spins or orbitals brings, so the crystal may be unstable against one.", "The values with spin–orbit coupling rest on a further run, with no atom moved. All the others leave it out. In our tests on four compounds of Pb, formation energies lay 0.12 eV per atom below measured enthalpies on average without the coupling, and 0.03 below with it.", "The hull is built from a list of measured and predicted phases of these elements, in the same method. Most of those were relaxed by a learned potential and then loosely by DFT, which in a few left the potential's cell as it was.", "In our tests the cohesive energies of 22 transition metals missed by 0.4 eV per atom on average, and a compound carries its elements' errors in proportion.", "Without spin–orbit coupling, which lowers free atoms of Tl, Pb, Bi and Po, the cohesive energy is too high.", "The states at the Fermi level are averaged over about 0.1 eV.", "A label such as Pd1 counts that element's sites, in the structure's order.", "The formation energy is relative to fcc Pd (ferromagnetic in r²SCAN, unlike the real metal; the moments lower that metal by about 10 meV per Pd atom), fcc Au and rhombohedral Bi.", "Our list of phases has no other structure of this formula, so none was compared."], "structure": {"cell": {"a": 9.756, "b": 3.725, "c": 10.035, "beta": 93.41}, "sites": [["Pd", "4i", 0.1342, 0, 0.4384], ["Pd", "4i", 0.3137, 0, 0.0878], ["Au", "4i", 0.3409, 0, 0.7805], ["Bi", "2a", 0, 0, 0], ["Bi", "4i", 0.4019, 0, 0.3531]], "relaxed_in": "r²SCAN", "before_relaxation": {"source": "a calculated one from the Alexandria database", "space_group": "C2/m", "cell": {"a": 9.792, "b": 3.764, "c": 10.157, "beta": 94.56}, "sites": [["Pd", "4i", 0.1346, 0, 0.4393], ["Pd", "4i", 0.3138, 0, 0.0876], ["Au", "4i", 0.3406, 0, 0.78], ["Bi", "2a", 0, 0, 0], ["Bi", "4i", 0.4018, 0, 0.3532]]}}, "values": {"formation_energy_eV_per_atom": -0.15, "energy_above_hull_meV_per_atom": 85, "cohesive_energy_eV_per_atom": 3.49, "band_gap_eV": 0.0, "states_at_fermi_level_per_eV_per_atom": 0.28, "unenhanced_sommerfeld_coefficient_mJ_per_K2_per_mol_of_atoms": 0.67, "density_g_per_cm3": 13.2, "volume_Å3_per_atom": 20.22, "magnetic_order": "none", "formation_energy_with_spin_orbit_eV_per_atom": -0.089, "band_gap_with_spin_orbit_eV": 0.0, "states_at_fermi_level_with_spin_orbit_per_eV_per_atom": 0.29, "dimensions_of_bonding": 3, "is_polar": false, "nearest_neighbours_Å": {"Pd–Bi": 2.75, "Pd–Au": 2.78}, "neighbours": {"Pd1": "5 Bi (1 at 2.80, 2 at 2.84 and 2 at 3.02 Å), 2 Au at 2.90 Å and 3 Pd (1 at 2.96 and 2 at 3.13 Å)", "Pd2": "4 Bi (1 at 2.75, 2 at 2.78 and 1 at 3.13 Å), 3 Au (2 at 2.78 and 1 at 3.11 Å) and 2 Pd at 2.80 Å", "Au": "5 Pd (2 at 2.78, 2 at 2.90 and 1 at 3.11 Å) and 5 Bi (1 at 2.91, 2 at 3.21 and 2 at 3.24 Å)", "Bi1": "6 Pd (4 at 2.78 and 2 at 3.13 Å) and 4 Au at 3.21 Å", "Bi2": "6 Pd at 2.75 to 3.02 Å and 3 Au (1 at 2.91 and 2 at 3.24 Å)"}, "shortest_distances_of_other_pairs_Å": {"Bi–Bi": 3.42, "Au–Au": 3.72}, "lowest_mixture_of_other_formulas": [{"formula": "PdBi", "space_group": "P6_3/mmc", "share_of_atoms": 0.63, "formation_energy_eV_per_atom": -0.298, "structure_is_from": "the Materials Project"}, {"formula": "Pd3Au8", "space_group": "C2/m", "share_of_atoms": 0.306, "formation_energy_eV_per_atom": -0.099, "structure_is_from": "Alexandria"}, {"formula": "Pd5Bi2", "space_group": "C2/m", "share_of_atoms": 0.065, "formation_energy_eV_per_atom": -0.256, "structure_is_from": "the Materials Project"}], "energy_above_that_mixture_meV_per_atom": 85}, "notes_on_the_results": {"notes": ["No lower state came from starting with parallel spins."]}, "run_times": {"relaxation_and_ground_state": ["The learned potential PET-MAD, first guess at the structure, which DFT may not use (9 atoms): 10 s on 4 vCPUs (AMD EPYC).", "r²SCAN single point, 2 runs (9 atoms): 15 s (180 k-points, light settings) and 17 s (48 k-points, spin-polarised) on 4 vCPUs (Intel Xeon).", "r²SCAN single point, 3 runs (9 atoms): from 8 s to 18 s (both of those: 180 k-points, spin-polarised, light settings) on 16 vCPUs, summing to 39 s.", "r²SCAN relaxation, 2 runs (9 atoms): 15 s (225 k-points, 7 steps) and 24 s (540 k-points, 5 steps) on 16 vCPUs.", "r²SCAN single point with band energies (9 atoms, 288 k-points, bands at 345 k-points): 59 s on 16 vCPUs (Intel Xeon).", "r²SCAN single point with density of states (9 atoms, 108 k-points, 864-point k-mesh for the density of states): 21 s on 16 vCPUs (Intel Xeon).", "r²SCAN+SOC single point with density of states (9 atoms, 108 k-points, 864-point k-mesh for the density of states): 51 s on 16 vCPUs (AMD EPYC).", "Together these used 59 vCPU-minutes."]}}